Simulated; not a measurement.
{"formula": "Nb3Mo2Fe", "space_group": "Cmmm", "property": "Bader charges", "method": {"name": "r²SCAN, with Bader's analysis of the density", "program": "our DFT code", "known_error": "In our tests on over 100 crystals, our DFT code's and VASP's mean charges of an element differed by 0.01 e in the median, and by about 0.3 e at most, in perchlorates, where our DFT code's match a calculation with all the electrons."}, "notes": ["Sites are numbered by element in the order of the structure's list, and are given only where an element's atoms differ by 0.05 e or more.", "A Bader charge is not an oxidation state: in a salt it's usually smaller, and in an alloy it also counts how the atoms share the space.", "Our own script averages the atoms' charges, and gives any maximum of the density on a bond between two like atoms of a non-metal or metalloid to those atoms.", "Electrons between the atoms, as in an electride, count as an atom's unless the density has a maximum there.", "The remaining notes are on the crystal's structure and ground state.", "r²SCAN puts the magnetic metals Cr, Fe and Co too low in energy beside many of their compounds, so one that has been made can seem unstable, most of all where that element is among its competing phases.", "r²SCAN can give a metal moments that are too large, or that the real one lacks, and can choose the wrong order."], "structure": {"cell": {"a": 4.512, "b": 13.553, "c": 6.325}, "sites": [["Nb", "4k", 0, 0, 0.2509], ["Nb", "8n", 0, 0.3326, 0.2525], ["Mo", "2b", 0.5, 0, 0], ["Mo", "2c", 0.5, 0, 0.5], ["Mo", "4i", 0, 0.1674, 0], ["Fe", "4j", 0, 0.1671, 0.5]], "relaxed_in": "r²SCAN", "starting_structure": "a calculated one from the Alexandria database"}, "values": {"mean_charges_e": {"Nb": 0.63, "Mo": -0.62, "Fe": -0.64}, "charges_of_unlike_sites_e": {"Mo1": -0.55, "Mo2": -0.69, "Mo3": -0.63}, "mean_basin_volumes_Å3": {"Nb": 15.1, "Mo": 18.1, "Fe": 15.2}}, "ground_state": {"method": "r²SCAN", "program": "our DFT code", "energy_above_hull_meV_per_atom": 60, "magnetic_order": "ferromagnetic"}, "run_times": {"this_property": ["Our DFT code, r²SCAN single point with Bader charges (12 atoms, 600 k-points, spin-polarised): 68 s on 16 vCPUs (AMD EPYC)."]}}